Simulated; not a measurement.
{"formula": "AgMg2InSe4", "space_group": "Cm", "property": "point defect", "of": {"defect": "Sr on Ag's site"}, "method": {"name": "r²SCAN+rVV10 supercell at one k-point, searched from several starting structures in PBEsol, corrected for its size, and set against HSE06's band edges", "program": "VASP 6.6.1, with our DFT code for the band edges and the permittivity, and pydefect 0.10.1 for the correction"}, "notes": ["Charges from +1 to −1 were calculated, in a supercell of 48 atoms whose images lie 10.1 Å apart. There, at one mean-value k-point, away from Γ, VASP relaxed ten defect structures with PBEsol, and then, with r²SCAN+rVV10, the best at each charge that the defect held. A relaxation stops, often at its first step in the second functional, once it is predicted to gain under 4 meV more in the first or 8 meV in the second, and that gain is counted. One that runs out of steps may have up to 50 meV left. The size correction (after Kumagai and Oba) uses a static permittivity of 8.3 to 9.8 by axis.", "Only the nearest neighbours are listed, so longer bonds may be left out.", "The remaining notes are on the crystal's structure and ground state.", "r²SCAN+rVV10 puts Cu's and Ag's filled d levels too high, so such a compound's gap is typically 0.6 to 1.1 eV too narrow, and can close."], "caution": "Some of these results are doubtful; see the notes after them.", "structure": {"cell": {"a": 15.444, "b": 4.238, "c": 7.34, "beta": 117.11}, "sites": [["Ag", "2a", 0, 0, 0], ["Mg", "2a", 0.2277, 0, 0.5757], ["Mg", "2a", 0.7388, 0, 0.0929], ["In", "2a", 0.4761, 0, 0.52], ["Se", "2a", 0.1876, 0, 0.2022], ["Se", "2a", 0.413, 0, 0.7843], ["Se", "2a", 0.6687, 0, 0.6945], ["Se", "2a", 0.9296, 0, 0.2799]], "relaxed_in": "r²SCAN+rVV10", "starting_structure": "a calculated one, made by putting other elements into a structure from the Materials Project or the Crystallography Open Database and relaxing it with the learned potential PET-OMat"}, "values": {"stable_charges": null, "transition_levels": null, "formation_energy_with_fermi_level_at_valence_band_top_eV": null, "formation_energy_with_fermi_level_in_mid_gap_eV": null}, "ground_state": {"method": "r²SCAN+rVV10", "program": "our DFT code", "energy_above_hull_meV_per_atom": 36, "magnetic_order": "none"}, "notes_on_the_results": {"notes": ["The band edges are HSE06's, by our DFT code, 1.2 eV apart. Aligned by the mean electrostatic potential, HSE06's valence-band top lies 0.41 eV below r²SCAN+rVV10's, and its conduction-band bottom 0.19 eV above r²SCAN+rVV10's, whose gap is 0.57 eV with the supercell's settings. Unless it is said below, a deep level stays put while those edges move, so its depth changes by that edge's shift.", "The defect's levels aren't settled, since at a charge of −1 the whole cell rearranged. Started from the same rearrangement, the perfect supercell gains nothing that matters in PBEsol, so the rearrangement is the defect's own, and reaches too far for this cell.", "The study goes on without counting those runs of the defect, so none of the numbers below is settled. That leaves no calculated state at a charge of −1, though one there may be stable. It may lie far lower, so any formation energy below may be far too high, and any charge beyond those that were calculated is a guess. As the Fermi level rises through the gap, the defect's charge goes from +1 to 0. (+1/0) is shallow: no deeper state of its electron was found, and a hydrogen-like model with a calculated band mass of 0.16 free-electron masses binds it by roughly 0.027 eV.", "At a charge of +1, it has 4 Se at 2.89 Å, where Ag had 4 Se at 2.58 to 2.73 Å.", "Formation energy, not settled: 1.20 eV with the Fermi level in mid-gap (0.61 eV at the valence-band top and 1.75 eV at the conduction-band bottom), under the conditions of growth that favour the defect most, with chemical potentials, counted from the elements at 0 K, of −4.45 eV for Sr and 0.00 eV for Ag, in equilibrium with elemental Ag, solid AgInSe₂ from the Materials Project and solid SrIn₂Se₄ from the Materials Project. These energies put the crystal 36 meV per atom above its competing phases of other formulas, so it is taken as level with them, which narrows the chemical potentials' range or fixes them.", "At a charge of −1 at least one starting structure didn't settle, or rearranged the whole cell, and is left out. At a charge of −1 the extra electrons spread widely from each of the search's usual starting structures that settled in PBEsol, whose conduction band lies too low. So four distorted starting structures were relaxed again at a k-point where that band lies 0.41 eV higher. The lowest structure that kept those electrons localised is the best at that charge back at the usual k-point, but its distortion reaches too far for this cell. A DX centre isn't ruled out.", "These further numbers aren't settled. A state at a charge of −1 isn't counted, since the whole cell rearranged. If it is counted, then by r²SCAN+rVV10's own states, at +1 and −1, the uncounted state at a charge of −1 misses being stable by 0.29 eV."], "on_the_method": {"known_error": "Twenty donors' levels were 0.15 eV from measured ones on average, but the seven deeper than 0.1 eV were 0.4 off and the worst 1.4; formation energies were 0.5 eV off for Schottky and Frenkel pairs, nearly all in halides, and a like calculation of neutral oxygen vacancies was 0.8 eV off."}}, "run_times": {"this_property": ["Our DFT code, r²SCAN single point, 2 runs (8 atoms): 10 s (48 k-points) and 22 s (200 k-points) on 4 vCPUs (AMD EPYC).", "Our DFT code, r²SCAN single point with band energies (8 atoms, 120 k-points, bands at 146 k-points): 12 s on 16 vCPUs (AMD EPYC).", "Our DFT code, r²SCAN single point with band energies (8 atoms, 120 k-points, bands at 21 k-points): 20 s on 4 vCPUs (AMD EPYC).", "Our DFT code, HSE06 single point with band energies (8 atoms, 80 k-points, bands at 1 k-point): 86 s on 16 vCPUs (AMD EPYC).", "Our DFT code, r²SCAN single point with band energies (8 atoms, 108 k-points, bands at 4 k-points): 17 s on 4 vCPUs (AMD EPYC).", "Our DFT code, r²SCAN DFPT Γ-point phonons, permittivity and Born charges with their ground state (8 atoms, 200 k-points, further k-points of its own for the field's response): 2.0 min on 16 vCPUs (AMD EPYC).", "pydefect, finite-size charge corrections, 15 runs: 2 to 4 s each on 4 vCPUs (AMD EPYC), summing to 37 s.", "Its runs, timed or not, include those on the perfect crystal, and any on an element, but not those behind its hull of competing phases."]}}